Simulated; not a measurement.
{"step": "CoF2* → CoF* + F*", "face": "CoSi₂(110)", "about": "Part of a network of reactions for the thermal atomic layer deposition of CoSi2 on itself. The slab was cut from the crystal at rev-vdW-DF2's lattice (a = 5.349 Å), and is 7.6 Å thick, with its lowest 60% of atoms held and Co and Si outermost. In rev-vdW-DF2 its surface energy is 16% above that of the lowest face that was tried, (111), at chemical potentials midway between those of the film's equilibria with its two neighbouring solids. In rev-vdW-DF2's tests of this slab with Cl, CO and an adatom, a finer k-mesh than the energies' moved an energy of adsorption by up to 0.03 eV (1.8%), a wider cell (where the site was the same) by 0.02 eV (1.3%), and more held layers by 0.03 eV (1.8%), where the percentages are of those energies' mean size.", "method": "Plane-wave PAW DFT in our DFT code. rev-vdW-DF2 made the structures and vibrations, from starts that learned potentials proposed, and r²SCAN+rVV10, optB88-vdW and RPBE are single points on those structures. optB88-vdW is close kin to rev-vdW-DF2, so their agreement shows little, and RPBE has no dispersion, so it binds large fragments too weakly. A star marks what is adsorbed. Each fragment is alone in its cell on a clean face, where a film that grows is crowded and rough. Energies are electronic, with no zero-point energy unless they say so. The slab is Co30Si60, with its lowest 54 atoms held, in a cell of 1.21 nm² by 25 Å, with a dipole correction. Its k-mesh is 2×2 shifted for structures and 3×3 shifted for energies, which are extrapolated from a Gaussian smearing of 0.2 eV. Each energy had a search for lower electronic states. rev-vdW-DF2's also tested for a magnet, and the other methods have spin only where it found one. Wavenumbers are with the slab held still, so by the reduced mass the stretch of a bond to one of its atoms is too low, by up to about half where that atom is much the lighter. Reactants and products are each at their lowest found, and apart, from runs that aren't among those timed here. Atoms count as bonded within 1.22 times the sum of their covalent radii plus 0.1 Å, and hollows of different stacking aren't told apart.", "search": "The learned potential PET-MAD began 18 scans and 40 guesses with the bonds half made, and refined the lowest, which it also tried at 24 other places. Another learned potential climbed from 32 copies of the lowest tops. DFT tried 3 of the lowest paths, and a lower one may exist. Moves between sites and conformers are taken to be faster than the step. One calculator jumped between all these structures, which is the likely cause of any warning on its trajectory's energy.", "known_errors": ["Against 15 barriers of small molecules on Ru, Rh, Ir and NiAl, derived from measurements (three are those of functionals that match molecular beams, one of them RPBE), the mean absolute error was 0.41 eV (46% of the mean size) in rev-vdW-DF2, 0.50 (55%) in r²SCAN+rVV10, 0.35 (39%) in optB88-vdW and 0.16 (18%) in RPBE. On average rev-vdW-DF2 put the 7 from the gas 0.56 eV (77%) too low, the 5 splittings on the surface 0.29 eV (31%) too low and the 3 recombinations 0.28 eV (22%) too high. In rev-vdW-DF2, 29 differences between them of over 0.2 eV (0.87 on average) were 58% off, and 86% had the right sign. So rev-vdW-DF2 missed our pass mark (0.2 eV and 25%, with differences under 50% off and 85% right in sign). RPBE met it. Trends between faces are barely tested. No measured case had a halogen, a precursor or a large ligand, or was on Mo or a silicide.", "In all 26 whole reactions that were checked against tabulated enthalpies (of metal halides, carbonyls and RuO₄), all four methods put the way from the gaseous precursor to the film too far uphill, by a mean 1.6 to 1.9 eV a molecule (47% to 57% of the mean size). Their spread doesn't show this error, and how it's shared among the steps is unknown.", "A random 162 steps were searched again on PET-MAD alone, about three times as hard and from another seed. In rev-vdW-DF2 its top was over 0.1 eV lower (about 14% of a typical barrier) in 24, and that much higher in 11. Only 10 of the lower ones were converged saddles that lead to the products, and those were at most 0.5 eV lower.", "As a test of the program alone, VASP made r²SCAN+rVV10 single points on the same structures for 1099 steps of smaller fragments without spin. Its barriers differed from our DFT code's by a mean 0.004 eV (0.6% of their mean size), and by at most 0.03."], "outcome": "The top is a saddle that was converged on DFT's forces, with a negative curvature along its mode. DFT relaxations from its two sides gave the structures before and after it. Those could stop at 0.05 eV/Å, so either may be a shelf and no true minimum.", "top_above_the_reactants_eV": {"rev-vdW-DF2": 0.49, "r²SCAN+rVV10": 0.44, "optB88-vdW": 0.53, "RPBE": 0.37, "range": "0.16 eV, 35% of their mean size (0.09 eV without RPBE)"}, "reaction_energy_eV": {"rev-vdW-DF2": -0.96, "r²SCAN+rVV10": -1.08, "optB88-vdW": -0.89, "RPBE": -1.13, "range": "0.24 eV, 24% of their mean size (0.19 eV without RPBE)", "signs": "agree"}, "rates": {"about": "By transition-state theory, at kT/h over the highest in free energy of the top and the two sides, with no tunnelling, diffusion or count of equivalent paths. Where two fragments meet, a constant is per site, and is to be multiplied by both coverages. The adsorbate's atoms vibrate harmonically on a rigid slab, with imaginary modes and those under 50 cm⁻¹ raised to that, which understates the entropy of what is loosely bound.", "°C": [200, 300, 400], "forward": {"rev-vdW-DF2_zero_point_change_to_the_top_eV": -0.02, "rev-vdW-DF2_prefactor_over_the_top_at_300_°C_per_s": "2.9e+13", "log10_rate_constant_per_s": {"rev-vdW-DF2": [8.5, 9.4, 10.0], "r²SCAN+rVV10": [9.0, 9.9, 10.4], "optB88-vdW": [8.0, 9.0, 9.7], "RPBE": [9.8, 10.5, 10.9], "range": [1.8, 1.5, 1.2], "range_without_RPBE": [1.0, 0.9, 0.7]}}, "backward": {"rev-vdW-DF2_zero_point_change_to_the_top_eV": -0.01, "rev-vdW-DF2_prefactor_over_the_top_at_300_°C_per_s": "2.1e+12", "log10_rate_constant_per_s": {"rev-vdW-DF2": [-3.0, -0.3, 1.6], "r²SCAN+rVV10": [-3.8, -1.0, 1.0], "optB88-vdW": [-2.7, -0.1, 1.8], "RPBE": [-3.6, -0.8, 1.2], "range": [1.1, 0.9, 0.8], "range_without_RPBE": [1.1, 0.9, 0.8]}}}, "in_rev-vdW-DF2": {"apart": {"CoF2*": "Co to 2 Co and 2 Si; F to 1 Co (×2)", "CoF*": "Co to 2 Co and 4 Si", "F*": "F to 1 Si"}, "along_the_path": {"before": {"eV_against_the_top_on_the_structures_mesh": -0.47, "parting_Co1–F2_Å": 1.86, "bonded": "Co to 2 Co and 2 Si; F to 1 Co (×2)"}, "top": {"eV_against_the_top_on_the_structures_mesh": 0.0, "parting_Co1–F2_Å": 2.33, "bonded": "Co to 2 Co and 2 Si; F to 1 Co"}, "after": {"eV_against_the_top_on_the_structures_mesh": -1.28, "parting_Co1–F2_Å": 4.08, "bonded": "Co to 2 Co and 2 Si; F to 1 Si"}}, "at_the_top": {"bonds_to_the_slab_Å": {"Co1–Si(s)": [2.21, 2.21], "Co1–Co(s)": [2.4, 2.5], "F2–Co(s)": [1.93]}, "own_bonds_Å": {"Co1–F3": 1.75}, "bader_charge_e": -0.89, "bader_charges_e": {"Co1": 0.39, "F2": -0.67, "F3": -0.61}, "work_function_eV": {"clean": 5.09, "with_it": 5.94}, "d_band_centre_of_the_bonded_atoms_when_clean_eV": -1.17, "moment_of_the_cell_μB": 1.54, "largest_move_of_a_slab_atom_Å": 0.2, "wavenumbers_cm-1": "219i 54 71 111 119 187 192 389 645", "structure_Å": "Co1 0.00 0.00 1.61; F2 0.05 2.33 1.74; F3 0.10 -0.57 3.26; Co(s) -0.62 1.70 0.04; Co(s) 0.61 -1.84 0.03; Si(s) 1.43 0.32 -0.04; Si(s) -1.37 -0.54 -0.04"}}, "run_times": ["a search for a fragment's poses with the learned potential PET-MAD (93 atoms): 616 s on 16 vCPUs (AMD EPYC).", "a search for a step's saddles with the learned potential PET-MAD (93 atoms): 3,309 s on 16 vCPUs (Intel Xeon).", "rev-vdW-DF2 search for a saddle and its ends in our DFT code, with the learned potential PET-MAD choosing the steps, 2 runs (93 atoms): 746 to 2,665 s each on 16 vCPUs (AMD EPYC, Intel Xeon).", "rev-vdW-DF2 relaxation of a slab in our DFT code (90 atoms): 25 s on 16 vCPUs (AMD EPYC).", "rev-vdW-DF2 single point on a slab in our DFT code, with a search for lower electronic states, 3 runs (90 to 93 atoms): 59 to 470 s each on 16 vCPUs (AMD EPYC, Intel Xeon).", "r²SCAN+rVV10 single point on a slab in our DFT code, with a search for lower electronic states, 2 runs (90 to 93 atoms): 132 to 437 s each on 16 vCPUs (AMD EPYC).", "optB88-vdW single point on a slab in our DFT code, with a search for lower electronic states, 2 runs (90 to 93 atoms): 154 to 1,065 s each on 16 vCPUs (Intel Xeon).", "RPBE single point on a slab in our DFT code, with a search for lower electronic states, 2 runs (90 to 93 atoms): 38 to 195 s each on 16 vCPUs (AMD EPYC).", "searches for saddles and their ends with a learned potential, and not DFT (93 atoms): 18 s on one shared H100.", "rev-vdW-DF2 force constants of an adsorbate by finite differences in our DFT code (93 atoms): 973 s on 16 vCPUs (Intel Xeon)."]}